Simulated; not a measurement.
{"formula": "Zr2Ru5AlB2", "space_group": "P4/mbm", "property": "relaxed structure and formation energy", "method": {"name": "r²SCAN", "program": "dft", "known_error": "On alloys and other crystals with few anions or none in our tests, it missed measured formation enthalpies by 0.05 eV per atom and volumes by 1.5% on average. Its competing phases and elements may have used any of our builds. Put on one zero, their energies agreed within 0.13 meV per atom in nine of ten, but about one magnetic run in fifty ended in another state."}, "notes": ["A learned potential took the relaxation's first steps, and DFT finished it. No distortion of lower symmetry was looked for, except any that an order of spins or orbitals brings, so the crystal may be unstable against one.", "The hull is built from a list of measured and predicted phases of these elements, in the same method. Most of those were relaxed by a learned potential and then loosely by DFT, which in a few left the potential's cell as it was.", "In our tests the cohesive energies of 22 transition metals missed by 0.4 eV per atom on average, and a compound carries its elements' errors in proportion.", "The states at the Fermi level are averaged over about 0.1 eV.", "A label such as Ru1 counts that element's sites, in the structure's order.", "Our list of phases has no other structure of this formula, so none was compared."], "structure": {"cell": {"a": 9.322, "c": 3.063}, "sites": [["Zr", "4g", 0.1754, 0.6754, 0], ["Ru", "2c", 0, 0.5, 0.5], ["Ru", "8j", 0.0705, 0.2154, 0.5], ["Al", "2a", 0, 0, 0], ["B", "4g", 0.3755, 0.8755, 0]], "relaxed_in": "r²SCAN", "before_relaxation": {"source": "a calculated one from the Alexandria database", "space_group": "P4/mbm", "cell": {"a": 9.391, "c": 3.086}, "sites": [["Zr", "4g", 0.1756, 0.6756, 0], ["Ru", "2c", 0, 0.5, 0.5], ["Ru", "8j", 0.0701, 0.2155, 0.5], ["Al", "2a", 0, 0, 0], ["B", "4g", 0.3753, 0.8753, 0]]}}, "values": {"formation_energy_eV_per_atom": -0.725, "energy_above_hull_meV_per_atom": 0, "cohesive_energy_eV_per_atom": 6.61, "band_gap_eV": 0.0, "states_at_fermi_level_per_eV_per_atom": 0.54, "unenhanced_sommerfeld_coefficient_mJ_per_K2_per_mol_of_atoms": 1.28, "density_g_per_cm3": 9.19, "volume_Å3_per_atom": 13.31, "magnetic_order": "none", "dimensions_of_bonding": 3, "is_polar": false, "nearest_neighbours_Å": {"Ru–B": 2.2, "Ru–Al": 2.61, "Zr–B": 2.64}, "neighbours": {"Zr": "3 B (1 at 2.64 and 2 at 2.84 Å), 10 Ru (2 at 2.77, 4 at 2.85 and 4 at 2.94 Å) and 2 Zr at 3.06 Å", "Ru1": "4 B at 2.25 Å, 6 Ru (4 at 2.73 and 2 at 3.06 Å) and 4 Zr at 2.77 Å", "Ru2": "2 B at 2.20 Å (88° apart), 2 Al at 2.61 Å, 6 Ru at 2.73 to 3.06 Å and 4 Zr (2 at 2.85 and 2 at 2.94 Å)", "Al": "8 Ru at 2.61 Å [cube]", "B": "6 Ru (4 at 2.20 and 2 at 2.25 Å) and 3 Zr (1 at 2.64 and 2 at 2.84 Å)"}, "shortest_distances_of_other_pairs_Å": {"Al–Al": 3.06, "Zr–Al": 3.44}, "lowest_mixture_of_other_formulas": [{"formula": "Zr3Ru5B2", "space_group": "P4/mbm", "share_of_atoms": 0.5, "formation_energy_eV_per_atom": -0.678, "structure_is_from": "Alexandria"}, {"formula": "Zr2Ru5B4", "space_group": "Pbam", "share_of_atoms": 0.275, "formation_energy_eV_per_atom": -0.605, "structure_is_by_analogy": true}, {"formula": "RuAl", "space_group": "Pm-3m", "share_of_atoms": 0.2, "formation_energy_eV_per_atom": -0.712, "structure_is_from": "the Materials Project"}, {"formula": "Ru", "share_of_atoms": 0.025}], "energy_above_that_mixture_meV_per_atom": -78}, "notes_on_the_results": {"notes": ["The formation energy is relative to ω-Zr (lower in r²SCAN than its usual form), hcp Ru, fcc Al and α-rhombohedral B.", "The relaxed crystal is itself among the listed phases, one from Alexandria.", "No lower state came from starting with parallel or opposed spins."]}, "run_times": {"relaxation_and_ground_state": ["The learned potential PET-MAD, first guess at the structure, which DFT may not use (20 atoms): 14 s on 4 vCPUs (AMD EPYC).", "r²SCAN single point, 7 runs (20 atoms): from 18 s (32 k-points, spin-polarised) to 44 s (126 k-points, spin-polarised, light settings) on 4 vCPUs (Intel Xeon), summing to 3.3 min.", "r²SCAN single point, 6 runs: from 11 s (20 atoms, 324 k-points) to 27 s (40 atoms, 72 k-points, spin-polarised, light settings) on 16 vCPUs, summing to 98 s.", "r²SCAN relaxation, 2 runs (20 atoms): 13 s (324 k-points, 3 steps) and 17 s (144 k-points, 5 steps) on 16 vCPUs (AMD EPYC).", "r²SCAN single point with band energies (20 atoms, 162 k-points, bands at 114 k-points): 18 s on 16 vCPUs (AMD EPYC).", "Together these used 53 vCPU-minutes."]}}